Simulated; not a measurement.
{"property": "core-level binding energies and their shifts (XPS)", "surface": "β-Si₃N₄(0001) with 6.0 NH₂ and 6.0 NH per nm²", "species": "What this step leaves on the surface.", "step": "Co-reactant's ligand exchange, on β-Si₃N₄(0001) with 6.0 NH₂ and 6.0 NH per nm²: first Hf(NEtMe)₄ binds at N–H and loses NEtMe as HNEtMe; then NH₃ replaces the grafted group's NEtMe with NH₂, releasing HNEtMe; and in this step NH₃ replaces the grafted group's NEtMe with NH₂, releasing HNEtMe", "equation": "N–Hf(NH₂)(NEtMe)₂* + NH₃ → N–Hf(NH₂)₂(NEtMe)* + HNEtMe", "notation": "A star marks what is bound to the surface. The atoms before a grafted atom count the surface's hydrogens that its ligands have taken, and it may be bonded to more. NEtMe is ethylmethylamido.", "molecules": ["Hf(NEtMe)₄, tetrakis(ethylmethylamido)hafnium (TEMAH)", "NH₃, ammonia", "HNEtMe, ethylmethylamine"], "structure_from": "r²SCAN+rVV10 in our DFT code relaxed it, after a search with a learned potential. In that functional the step's energy is +0.22 eV, where a negative one is downhill. That doesn't show that the step occurs, and the product may have lower forms.", "series": ["Core levels after a step on β-Si₃N₄(0001) with 6.0 NH₂ and 6.0 NH per nm²: first HfL₄ binds at N–H and loses L as HL; then NH₃ replaces the grafted group's L with NH₂, releasing HL; and in this step NH₃ replaces the grafted group's L with NH₂, releasing HL, changing the ligand L", "Core levels after a step on β-Si₃N₄(0001) with 6.0 NH₂ and 6.0 NH per nm²: NH₃ replaces one NEtMe of grafted Hf(NEtMe)₄ after another, changing the number of ligands already replaced"], "slab": "The slab was cut from the bulk crystal, with five atomic planes. Its lowest layers are held at the bulk's places, and their cut bonds are capped with H. Its top was annealed with the learned potential PET-MAD-S 1.6, and r²SCAN+rVV10 then chose among several forms. Here its cell has 45 Si, 72 N, 56 H, Hf and 3 C in all, on 1.50 nm², which makes 0.67 of the added species per nm². The crystal's own narrow channels run straight through the slab, to its held back.", "definition": "A binding energy is the energy that takes one electron out of that atom's core shell, with the other electrons relaxed and the nuclei held, as in the main line of an X-ray photoelectron spectrum (XPS). It counts from the clean face's vacuum level, with the substrate's own lines held where they are on the clean face, as spectra are aligned in practice. A measured spectrum counts from the sample's Fermi level, and so lies several eV lower, so it's the distances between the lines here, the substrate's included, that compare with one. A shift is this line less the other, so that a positive one is a higher binding energy. Its initial-state part is the change in the depth of the shell's Kohn–Sham level without a hole, and its final-state part is the rest, which is negative where the hole is better screened. Satellites, multiplets and vibrations are left out.", "method": "Plane-wave PAW DFT in VASP 6.6.1, in r²SCAN, HSE06 and PBEsol, all on that one structure, with a cutoff of 450 eV, real-space projectors, Gaussian smearing of 0.05 eV, the Γ point, and the Coulomb kernel cut off across the vacuum. The PAW files are Si_GW, N_GW, H, Hf_sv_GW and C. Each energy is the difference of two self-consistent total energies, with and without the hole (ΔSCF). The hole is spherical and has no spin, and the rest of the core is frozen. The runs have no spin. The electron leaves the slab. Our own classical correction turns the thin slab, with a hole in every cell, into a thick solid with one hole. It treats the hole as a charge in a layered dielectric (after Komsa and Pasquarello, Phys. Rev. Lett. 110, 095505, 2013), whose permittivity is the slab's own answer to a field in r²SCAN. With a hole the bands' fillings are held, with few or no empty bands, so VASP's warnings of too few bands and of their order are expected. The energy is minimised until a step gains under 3 meV, or for at most 16 steps (twice, if those still gain over 30), in PBEsol from the ground state's orbitals, and then in each other functional from the last one's. That aims at the state which grows out of the ground state, though where the hole pulls an empty level down, electrons can drift into it. Charges are Bader's, from critic2, and count the hole's own. They're only a rough guide to a shift, since a hole makes its atom's basin swell, and the border between two atoms of one element moves easily. So a species' gain of Bader electrons overstates what the hole draws from the slab, most of all where its atom is bonded to the surface. A bond here is a distance within about 0.4 Å of the sum of two covalent radii.", "scale": "The calculation gives only differences, so each functional is made to match one measured line of each element, which no shift depends on: Hf 4f7/2 at 14.2 eV from the Fermi level in hafnium (as given by the X-Ray Data Booklet), with HSE06 made to match r²SCAN on HfCl4 gas instead; N 1s at 405.52 eV in NH3 gas (as given by Jana and Herbert, 2023); C 1s at 290.84 eV in CH4 gas (as given by Wang and Chong, 2025); Si 2p3/2 at 107.1 eV in SiH4 gas (our estimate from the 107.3 eV that Ozaki et al., 2016 give for Si 2p, which we take for the doublet's centre). ", "known_errors": "Our lab check was on OH, water and small molecules on oxides, half of them on TiO₂. r²SCAN missed 14 measured shifts between two lines of one element in one sample by 0.30 eV on average, or 11% of their mean size (HSE06 by 0.31 eV and PBEsol by 0.29 eV), and by 1.1 at most, and had the right sign in 14 of the 14 of 0.2 eV or more. It missed 4 distances between lines of unlike elements by 0.34 eV on average, or 0.16% (HSE06 by 0.26 eV and PBEsol by 0.53 eV), and by 0.5 at most. That met our own marks. It had no case like this one, with such a species on this sort of substrate, so these values' errors may be larger. A transition metal's own line in a compound is less sure: r²SCAN missed 6 measured shifts of Ti, Cr, Fe and Co between gases by 0.45 eV on average, or 18% (HSE06 by 0.30 eV). The scale of Hf is set in a metallic crystal, and carries over to other materials less well. On such scales r²SCAN's binding energies of gases were off from measurements by -0.1 to +0.1 eV for Sn, -1.2 to -0.3 eV for Ti, -1.1 to -0.3 eV for Cr, +0.3 to +0.4 eV for Fe and +0.2 to +0.9 eV for Co (at most 0.3%), and no other element was tested. A distance between such a line and another element's has that error too, and shifts between like compounds should be surer. On the molecules by which we chose the PAW files, r²SCAN's shifts differed on average from those of all-electron PySCF, whose whole core relaxes, by 0.04 eV for Hf (2%; 3 molecules; 0.25 eV in the final-state part alone), 0.04 eV for N (1%; 8 molecules; 0.02 eV in the final-state part alone), 0.05 eV for C (1%; 10 molecules; 0.03 eV in the final-state part alone) and 0.18 eV for Si (7%; 6 molecules; 0.11 eV in the final-state part alone). In tests on a few insulators and semiconductors, a line moved by 0.03 eV on average and 0.16 at most with the holes twice as far apart, at the same coverage (21 holes, in PBEsol); by 0.03 eV on average and 0.10 at most with a thicker slab (9 holes, in PBEsol); by 0.01 eV on average and 0.08 at most with a finer k-mesh (15 holes, in PBEsol); by 0.03 eV on average and 0.13 at most with a cutoff of 600 eV and exact projectors (9 holes, in r²SCAN). Between our thin slabs of one compound, the distance of the substrate's own lines from each other varies by up to about 0.4 eV (0.7 in SrTiO₃). No shift of a surface species from a free molecule was checked against measurements, and such a one also has the error of the face's vacuum level. The lines are for this coverage, and include the field of the species in the other cells. In three PBEsol tests outside metals, a quarter of the coverage moved a line by 0.14 to 0.37 eV, or 14 to 27% of the species' change to the vacuum level. A line also depends on its structure: bonds 0.02 Å shorter moved one molecule's Hf 4f by 0.22 eV.", "substrate": {"about": "Its own lines are of a hole on one atom near the clean slab's middle, which is only 4 Å under its outermost atoms, moved by their initial-state shifts to the mean of that element's atoms there.", "binding_energy_eV": {"Si 2p3/2": {"r²SCAN": 104.67, "HSE06": 104.68, "PBEsol": 104.55}, "N 1s": {"r²SCAN": 400.42, "HSE06": 400.44, "PBEsol": 400.55}}, "standard_deviation_of_those_atoms'_levels_in_r²SCAN_eV": {"Si": 0.05, "N": 0.1}, "electronic_permittivity_in_the_slab's_middle_in_r²SCAN": 4.1, "change_of_the_vacuum_level_from_the_clean_face's_in_r²SCAN_eV": 0.45}, "lines": [{"line": "Hf 4f7/2", "atom": "Hf1", "which_is": "Hf in C3H12HfN3, bonded to 3 N, and to 2 N of the surface", "atoms_like_it_with_itself": 1, "bond_lengths_ang": {"N": [2.04, 2.06, 2.09], "surface N": [2.12, 2.59]}, "height_over_the_clean_face's_outermost_heavy_atom_ang": 1.6, "binding_energy_eV": {"r²SCAN": 19.39, "HSE06": 19.34, "PBEsol": 19.07}, "shifts": [{"from": "free Hf(NEtMe)4's Hf bonded to 4 N", "eV": {"r²SCAN": -0.75, "HSE06": -0.79, "PBEsol": -0.79}, "initial-state_part_in_r²SCAN_eV": -0.15, "final-state_part_in_r²SCAN_eV": -0.6}], "in_r²SCAN": {"bader_charge_without_and_with_the_hole_e": [2.43, 2.45], "species'_gain_of_bader_electrons_with_the_hole": 0.36, "correction_for_the_hole's_images_already_included_eV": 2.37}}, {"line": "N 1s", "atom": "N2", "which_is": "N in C3H12HfN3, bonded to 2 H and Hf", "atoms_like_it_with_itself": 2, "bond_lengths_ang": {"H": [1.01, 1.01], "Hf": [2.04]}, "height_over_the_clean_face's_outermost_heavy_atom_ang": 3.0, "binding_energy_eV": {"r²SCAN": 401.33, "HSE06": 401.33, "PBEsol": 401.43}, "shifts": [{"from": "the substrate's own line", "eV": {"r²SCAN": 0.91, "HSE06": 0.89, "PBEsol": 0.88}, "initial-state_part_in_r²SCAN_eV": 0.04, "final-state_part_in_r²SCAN_eV": 0.87}, {"from": "free NH3's N bonded to 3 H", "eV": {"r²SCAN": -4.19, "HSE06": -4.19, "PBEsol": -4.09}, "initial-state_part_in_r²SCAN_eV": -1.67, "final-state_part_in_r²SCAN_eV": -2.52}], "in_r²SCAN": {"bader_charge_without_and_with_the_hole_e": [-1.4, -1.27], "species'_gain_of_bader_electrons_with_the_hole": 0.16, "range_of_the_like_atoms'_initial-state_shifts_from_this_one_eV": [0.0, 0.08], "correction_for_the_hole's_images_already_included_eV": 2.5}}, {"line": "C 1s", "atom": "C3", "which_is": "C in C3H12HfN3, bonded to 2 H, N and C", "atoms_like_it_with_itself": 1, "bond_lengths_ang": {"H": [1.1, 1.1], "N": [1.45], "C": [1.52]}, "height_over_the_clean_face's_outermost_heavy_atom_ang": 2.9, "binding_energy_eV": {"r²SCAN": 289.47, "HSE06": 289.48, "PBEsol": 289.5}, "shifts": [{"from": "free Hf(NEtMe)4's C bonded to 2 H, N and C", "eV": {"r²SCAN": -1.35, "HSE06": -1.38, "PBEsol": -1.34}, "initial-state_part_in_r²SCAN_eV": -0.55, "final-state_part_in_r²SCAN_eV": -0.8}], "in_r²SCAN": {"bader_charge_without_and_with_the_hole_e": [0.41, -0.74], "species'_gain_of_bader_electrons_with_the_hole": 0.12, "correction_for_the_hole's_images_already_included_eV": 2.48}}, {"line": "N 1s", "atom": "N4", "which_is": "N in C3H12HfN3, bonded to 2 C and Hf", "atoms_like_it_with_itself": 1, "bond_lengths_ang": {"C": [1.45, 1.45], "Hf": [2.06]}, "height_over_the_clean_face's_outermost_heavy_atom_ang": 2.4, "binding_energy_eV": {"r²SCAN": 401.43, "HSE06": 401.44, "PBEsol": 401.63}, "shifts": [{"from": "the substrate's own line", "eV": {"r²SCAN": 1.01, "HSE06": 1.0, "PBEsol": 1.07}, "initial-state_part_in_r²SCAN_eV": 0.68, "final-state_part_in_r²SCAN_eV": 0.33}, {"from": "free Hf(NEtMe)4's N bonded to 2 C and Hf", "eV": {"r²SCAN": -1.32, "HSE06": -1.37, "PBEsol": -1.31}, "initial-state_part_in_r²SCAN_eV": -0.6, "final-state_part_in_r²SCAN_eV": -0.72}], "in_r²SCAN": {"bader_charge_without_and_with_the_hole_e": [-1.3, -1.2], "species'_gain_of_bader_electrons_with_the_hole": 0.16, "correction_for_the_hole's_images_already_included_eV": 2.44}}, {"line": "C 1s", "atom": "C5", "which_is": "C in C3H12HfN3, bonded to 3 H and N", "atoms_like_it_with_itself": 1, "bond_lengths_ang": {"H": [1.09, 1.1, 1.1], "N": [1.45]}, "height_over_the_clean_face's_outermost_heavy_atom_ang": 2.9, "binding_energy_eV": {"r²SCAN": 289.47, "HSE06": 289.47, "PBEsol": 289.45}, "shifts": [{"from": "free Hf(NEtMe)4's C bonded to 3 H and N (the mean of 4 such atoms, at 290.79 eV in r²SCAN, which lie from 290.73 to 290.92)", "eV": {"r²SCAN": -1.32, "HSE06": -1.34, "PBEsol": -1.32}, "initial-state_part_in_r²SCAN_eV": -0.62, "final-state_part_in_r²SCAN_eV": -0.7}], "in_r²SCAN": {"bader_charge_without_and_with_the_hole_e": [0.37, -0.77], "species'_gain_of_bader_electrons_with_the_hole": 0.12, "correction_for_the_hole's_images_already_included_eV": 2.5}}, {"line": "C 1s", "atom": "C6", "which_is": "C in C3H12HfN3, bonded to 3 H and C", "atoms_like_it_with_itself": 1, "bond_lengths_ang": {"H": [1.09, 1.09, 1.09], "C": [1.52]}, "height_over_the_clean_face's_outermost_heavy_atom_ang": 2.2, "binding_energy_eV": {"r²SCAN": 288.51, "HSE06": 288.5, "PBEsol": 288.5}, "shifts": [{"from": "free Hf(NEtMe)4's C bonded to 3 H and C", "eV": {"r²SCAN": -1.6, "HSE06": -1.62, "PBEsol": -1.61}, "initial-state_part_in_r²SCAN_eV": -0.69, "final-state_part_in_r²SCAN_eV": -0.91}], "in_r²SCAN": {"bader_charge_without_and_with_the_hole_e": [-0.03, -1.15], "species'_gain_of_bader_electrons_with_the_hole": 0.09, "correction_for_the_hole's_images_already_included_eV": 2.43}}, {"line": "N 1s", "atom": "N7", "which_is": "surface N bonded to 2 H and Si, and to Hf of the species", "atoms_like_it_with_itself": 1, "bond_lengths_ang": {"H": [1.01, 1.02], "Si": [1.76], "species Hf": [2.59]}, "height_over_the_clean_face's_outermost_heavy_atom_ang": 0.1, "binding_energy_eV": {"r²SCAN": 402.66, "HSE06": 402.68, "PBEsol": 402.63}, "shifts": [{"from": "the substrate's own line", "eV": {"r²SCAN": 2.24, "HSE06": 2.24, "PBEsol": 2.07}, "initial-state_part_in_r²SCAN_eV": 1.48, "final-state_part_in_r²SCAN_eV": 0.76}], "in_r²SCAN": {"bader_charge_without_and_with_the_hole_e": [-1.61, -1.43], "correction_for_the_hole's_images_already_included_eV": 2.16}}, {"line": "N 1s", "atom": "N8", "which_is": "surface N bonded to H and Si, and to Hf of the species", "atoms_like_it_with_itself": 1, "bond_lengths_ang": {"H": [1.01], "Si": [1.7], "species Hf": [2.12]}, "hydrogen_bonds": ["accepted from N, 2.26 Å from the H"], "height_over_the_clean_face's_outermost_heavy_atom_ang": 0.1, "binding_energy_eV": {"r²SCAN": 400.35, "HSE06": 400.36, "PBEsol": 400.49}, "shifts": [{"from": "the substrate's own line", "eV": {"r²SCAN": -0.07, "HSE06": -0.07, "PBEsol": -0.06}, "initial-state_part_in_r²SCAN_eV": -0.18, "final-state_part_in_r²SCAN_eV": 0.11}], "in_r²SCAN": {"bader_charge_without_and_with_the_hole_e": [-1.8, -1.48], "correction_for_the_hole's_images_already_included_eV": 2.18}}], "agreement_of_the_functionals": {"shifts_whose_sign_they_agree_on": 9, "shifts_whose_sign_they_disagree_on": 0, "other_shifts_within_0.1_eV_of_zero_in_one_or_more": 1, "their_mean_span": "0.06 eV, or 4% of the shifts' mean size"}, "clean_face's_top_atoms'_binding_energies_in_r²SCAN_eV": ["N bonded to 2 H and Si, 0.0 Å deep: 402.16", "N bonded to H and 2 Si, 1.5 Å deep: 400.95", "N bonded to 3 Si, 1.2 Å deep: 400.59", "N bonded to 3 Si, 2.9 Å deep: 400.64"], "structure": {"about": "In Å, with z along the outward normal. The atoms with lines are numbered, and the rest of the species and the slab's nearest atoms follow.", "cell_ang": [[13.158, 0.0, 0.0], [-6.579, 11.395, 0.0], [0.0, 0.0, 23.0]], "atoms": ["Hf1 0.00 0.00 0.00", "N2 -1.10 -0.89 1.47", "C3 2.19 -1.86 1.32", "N4 1.81 -0.56 0.81", "C5 2.71 0.46 1.33", "C6 1.49 -3.02 0.63", "N7 1.44 1.61 -1.42", "N8 -0.78 -1.33 -1.45", "H 1.67 -3.00 -0.44", "H 0.41 -2.98 0.81", "H 1.87 -3.97 1.03", "H 2.01 -1.91 2.41", "H 3.28 -1.98 1.20", "H 2.36 1.46 1.08", "H 3.73 0.34 0.92", "H 2.79 0.41 2.42", "N -0.64 1.90 0.60", "H -1.24 1.98 1.41", "H -0.32 2.83 0.36", "H -0.85 -0.93 2.45", "H -2.05 -1.22 1.37", "H -0.97 -2.30 -1.22", "H 1.13 2.54 -1.17", "H 2.45 1.61 -1.31", "Si -1.38 -0.74 -2.93", "Si 0.96 1.06 -3.02", "H -2.25 2.05 -0.71", "H 4.29 -2.04 -0.74", "H 1.27 -1.13 -2.39", "H 3.17 -3.65 -2.38", "H 3.13 -1.00 -1.30", "N -0.74 0.88 -2.83", "H 2.37 -5.39 -1.42", "N 1.66 -0.49 -3.08", "H -0.02 -4.02 -2.34", "H 0.94 -5.89 -0.71", "N 3.82 -1.68 -1.56", "H -0.33 3.95 -2.22", "N 1.40 -5.62 -1.57", "N -3.07 -0.54 -3.04", "N -0.96 -1.55 -4.42", "H 3.15 3.93 -2.35", "N 1.49 1.87 -4.45", "H 5.45 1.28 -1.41", "N -2.79 2.18 -1.57"]}, "run_times": ["the ground state of a slab in VASP, in PBEsol and then r²SCAN and then HSE06, with its answer to a field (177 atoms): 2,394 s on 16 vCPUs (Intel Xeon).", "a core hole of a slab in VASP, in PBEsol and then r²SCAN and then HSE06, 8 runs (177 atoms): 1,017 to 2,003 s each on 16 vCPUs (AMD EPYC, Intel Xeon)."]}